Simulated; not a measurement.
{"formula": "YAgBi2S5", "space_group": "Cmc2_1", "property": "large polarons", "method": {"name": "r²SCAN+rVV10, by Fröhlich's model and Feynman's solution of it, from the band masses, the Born charges and the vibrations at Γ, with the response to a field in r²SCAN", "program": "dft", "known_error": "In our tests on six simple semiconductors and halides, the electrons' coupling lay within 20% of the value that follows from measurements in five (listed by Devreese, arXiv:cond-mat/0004497) and was half of it in CuCl (whose measured phonon we took from memory), and holes, edges of d or f bands and compounds of Pb, Bi or Po weren't tested."}, "notes": ["Spin–orbit coupling is left out. Where an edge is made of the levels of Bi, other than s levels, it can change that carrier's mass severalfold, and the other values change with the mass.", "Masses are in electron masses, at the polar phonons' energy from each band edge, and α is the Fröhlich coupling. The model leaves out short-range forces, which can trap a carrier whatever its α.", "The remaining notes are on the crystal's structure and ground state.", "The ground state's two gaps alone don't show whether spin–orbit coupling has inverted the bands.", "r²SCAN+rVV10 puts Cu's and Ag's filled d levels too high, so such a compound's gap is typically 0.6 to 1.1 eV too narrow, and can close.", "With spin–orbit coupling a gap in r²SCAN+rVV10 is usually too narrow, unless the bands are inverted, so it needn't be nearer the real one than the gap without."], "caution": "Some of these results are doubtful; see the notes after them.", "values": {"electron_frohlich_coupling": null, "electron_polaron_binding_meV": null, "electron_polaron_mass_m_e": null, "hole_frohlich_coupling": null, "hole_polaron_binding_meV": null, "hole_polaron_mass_m_e": null, "mean_longitudinal_polar_phonon_meV": null}, "structure": {"cell": {"a": 4.001, "b": 17.246, "c": 12.739}, "sites": [["Ag", "4a", 0, 0.0488, 0], ["Y", "4a", 0, 0.2949, 0.4636], ["Bi", "4a", 0, 0.3635, 0.7813], ["Bi", "4a", 0, 0.3932, 0.1983], ["S", "4a", 0, -0.0064, 0.1751], ["S", "4a", 0, 0.1368, 0.4231], ["S", "4a", 0, 0.1953, 0.1046], ["S", "4a", 0, 0.2141, 0.8092], ["S", "4a", 0, 0.4433, 0.3885]], "relaxed_in": "r²SCAN+rVV10", "starting_structure": "a calculated one from the Alexandria database"}, "ground_state": {"method": "r²SCAN+rVV10", "program": "dft", "energy_above_hull_meV_per_atom": 62, "magnetic_order": "none"}, "notes_on_the_results": {"notes": ["A polar vibration is so soft that the coupling depends on small errors in the forces. The lowest polar one lies at 15 cm⁻¹, and its kinetic energy is 88% Ag. Adding (2.5 meV)² to the square of each vibration's energy changes the coupling by more than our limit of 8%.", "ε∞ is 8.65 and ε₀ is 34.3, and 1/ε∞ − 1/ε₀, as a mean over directions, is 0.0854. The longitudinal polar modes that screen most lie between 3 and 39 meV. One mean stands for them only roughly. Of all this, only ε∞ counts as a value.", "Electrons, at Γ: the conductivity mass is 0.30, and α uses ⟨√m⟩² = 0.33. Summed over the polar modes, α is 1.53, and with a mean phonon of 18 meV the length √(ħ/2mω) is 25.4 Å. The polaron is bound by 27.6 meV, and its mass is 0.41. By direction and band, the masses run from about 0.17 to 0.68 or more, so one mass stands for them only roughly. None of these numbers for the electrons counts as a value, since they rest on that soft vibration.", "Holes, at Γ: the conductivity mass is 0.89, and α uses ⟨√m⟩² = 1.1. Summed over the polar modes, α is 2.75, and with a mean phonon of 18 meV the length √(ħ/2mω) is 14.1 Å. The polaron is bound by 50.7 meV, and its mass is 1.8. With the band's anisotropy, the coupling is taken to add to the polaron's mass as α = 3.33 would in a round band. By direction and band, the masses run from about 0.51 to 5.6 or more, so one mass stands for them only roughly. None of these numbers for the holes counts as a value, since they rest on that soft vibration.", "The lowest vibration at Γ, at 11 cm⁻¹, is too near zero to tell whether the crystal would distort.", "With so narrow a calculated gap, ε∞ and a light band's mass can be far off, and the polarons' values with them.", "The remaining notes are on the crystal's structure and ground state.", "The crystal's relaxation moved far from the starting structure."]}, "run_times": {"this_property": ["r²SCAN+rVV10 finite-difference Γ-point phonons with their ground state, 2 runs (18 atoms): 8.8 min (81 k-points) and 17 min (192 k-points) on 16 vCPUs (Intel Xeon).", "r²SCAN DFPT permittivity and Born charges with their ground state (18 atoms, 81 k-points, 300-point k-mesh for the density and further k-points of its own for the field's response): 3.4 min on 16 vCPUs (Intel Xeon).", "r²SCAN+rVV10 single point with band energies (18 atoms, 81 k-points, bands at 56 k-points): 1.9 min on 16 vCPUs (Intel Xeon).", "Together these used 8.2 vCPU-hours."]}}